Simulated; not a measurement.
{"formula": "Gd4RhCd", "space_group": "F-43m", "property": "Bader charges", "method": {"name": "r²SCAN, with Bader's analysis of the density", "program": "our DFT code", "known_error": "In our tests on over 100 crystals, our DFT code's and VASP's mean charges of an element differed by 0.01 e in the median, and by about 0.3 e at most, in perchlorates, where our DFT code's match a calculation with all the electrons."}, "notes": ["Sites are numbered by element in the order of the structure's list, and are given only where an element's atoms differ by 0.05 e or more.", "A range is over the atoms of one site, which the magnetic order or its distortion makes unlike.", "A Bader charge is not an oxidation state: in a salt it's usually smaller, and in an alloy it also counts how the atoms share the space.", "Our own script averages the atoms' charges, and gives any maximum of the density on a bond between two like atoms of a non-metal or metalloid to those atoms.", "Electrons between the atoms, as in an electride, count as an atom's unless the density has a maximum there.", "The remaining notes are on the crystal's structure and ground state.", "r²SCAN can choose the wrong magnetic order in a metal."], "caution": "The crystal's structure or ground state is in some doubt; see the notes after the results.", "values": {"mean_charges_e": {"Gd": 0.89, "Rh": -2.27, "Cd": -1.27}, "charges_of_unlike_sites_e": {"Gd1": 1.16, "Gd2": {"from": 0.59, "to": 0.66}, "Gd3": 0.97}, "mean_basin_volumes_Å3": {"Gd": 24.4, "Rh": 31.3, "Cd": 32.3}}, "structure": {"cell": {"a": 13.718}, "sites": [["Gd", "16e", 0.0985, 0.0985, 0.0985], ["Gd", "24f", 0.313, 0, 0], ["Gd", "24g", 0.5599, 0.25, 0.25], ["Rh", "16e", 0.8918, 0.8918, 0.8918], ["Cd", "16e", 0.3296, 0.3296, 0.3296]], "relaxed_in": "r²SCAN", "starting_structure": "a calculated one from the Open Quantum Materials Database"}, "ground_state": {"method": "r²SCAN", "program": "our DFT code", "energy_above_hull_meV_per_atom": 0, "magnetic_order": "ferrimagnetic", "kind_of_order_is_decided_in_this_method": false}, "notes_on_the_results": {"notes": ["The remaining notes are on the crystal's structure and ground state.", "The magnetic order is undecided, since the lowest states are too close to rank with confidence.", "In its magnetic order, a distortion strains the crystal by up to 0.6% and shifts atoms by up to 0.05 Å, which is averaged out in the structure that is given."]}, "run_times": {"this_property": ["Our DFT code, r²SCAN single point with Bader charges (24 atoms, 5×5×5 k-mesh, spin-polarised): 4.4 min on 16 vCPUs (AMD EPYC)."]}}